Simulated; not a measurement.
{"formula": "BiCoSeO6", "space_group": "P-31c", "property": "dielectric response", "method": {"name": "r²SCAN+U (U = 2.3 eV on Co) perturbation theory, at 0 K", "program": "dft", "known_error": "In our tests of r²SCAN on salts of Pb or Bi, without spin–orbit coupling, the static permittivity was typically 17% from the measured one and up to 68% (12 crystals), and no electronic permittivity under 10 was compared with a measurement."}, "notes": ["The indices and the reflectance, at normal incidence, hold well below the gap and above the vibrations, and the polarisability is by Clausius and Mossotti's relation. A single permittivity is a mean over directions, and the single index and the reflectance follow from the mean electronic permittivity. The principal indices are listed lowest first, and the birefringence is their spread.", "Tensors have x along a and y in the plane of a and b, and a Born tensor is that of the atom at its site's listed position, with a row for each direction of the field.", "The listed frequencies are harmonic, at Γ and transverse, with each degenerate set given once. Stability away from Γ wasn't calculated.", "The remaining notes are on the crystal's structure and ground state.", "In a compound of low-spin Fe, Co or Ni without moments, the gap in r²SCAN+U can be too wide as well as too narrow.", "With spin–orbit coupling a gap in r²SCAN+U is usually too narrow, so it needn't be nearer the real one than the gap without."], "caution": "Some of these results are doubtful; see the notes after them.", "structure": {"cell": {"a": 4.902, "c": 10.017}, "sites": [["Bi", "2b", 0, 0, 0], ["Co", "2c", "1/3", "2/3", 0.25], ["Se", "2d", "2/3", "1/3", 0.25], ["O", "12i", 0.0131, 0.3821, 0.6477]], "relaxed_in": "r²SCAN+U (U = 2.3 eV on Co)", "starting_structure": "a guess, made by putting other elements into another crystal's structure, and relaxing or resizing it with learned potentials"}, "values": {"static_permittivity": 26.2, "electronic_permittivity": 5.85, "ionic_permittivity": 20.3, "refractive_index": 2.42, "principal_refractive_indices": [2.371, 2.444, 2.444], "birefringence": 0.073, "reflectance_below_the_gap": 0.172, "electronic_polarisability_Å3_per_formula_unit": 15.4, "static_permittivity_tensor": [[19.2, 0, 0], [0, 19.2, 0], [0, 0, 40.2]], "electronic_permittivity_tensor": [[5.97, 0, 0], [0, 5.97, 0], [0, 0, 5.62]], "born_charges_e": [{"site": "Bi", "mean": 5.4, "tensor": [[4.7, 0.07, 0], [-0.07, 4.7, 0], [0, 0, 6.8]]}, {"site": "Co", "mean": 2.14, "tensor": [[2.36, 0, 0], [0, 2.36, 0], [0, 0, 1.7]]}, {"site": "Se", "mean": 5.2, "tensor": [[5.63, 0, 0], [0, 5.63, 0], [0, 0, 4.34]]}, {"site": "O", "mean": -2.12, "tensor": [[-2.06, 0.03, 0.73], [-0.11, -2.17, -1.04], [0.41, -1.04, -2.14]]}], "infrared_active_frequencies_cm-1": [76, 97, 111, 235, 240, 298, 361, 404, 502, 515, 547, 555, 617, 655], "permittivity_that_each_adds": [0.31, 9.83, 5.3, 0.78, 0.06, 0.02, 0.06, 0.51, 2.04, 0.5, 0.67, 0.01, 0.22, 0.0], "other_optical_frequencies_cm-1": [103, 147, 160, 259, 279, 317, 356, 377, 380, 412, 520, 548, 586, 596, 615, 620, 699, 699, 710, 723], "highest_polar_longitudinal_frequency_cm-1": 716}, "ground_state": {"method": "r²SCAN+U", "program": "dft", "energy_above_hull_meV_per_atom": 38, "magnetic_order": "none"}, "notes_on_the_results": {"notes": ["The k-mesh may be coarse for the vibrations. It wasn't refined further, since a small error in their forces would change the static permittivity by under 4%.", "Of the 20.3 that the ions add to the mean permittivity, 9.83 comes from the vibration at 97 cm⁻¹ (kinetic energy 49% Bi, 32% O and 15% Co), 5.30 from that at 111 cm⁻¹ (53% Bi, 21% O, 14% Se and 12% Co) and 2.04 from that at 502 cm⁻¹ (77% O and 17% Co). The lowest vibration that adds 0.1 or more is at 76 cm⁻¹ (99% Bi), and adds 0.31. The polar vibrations' mean frequency, weighted by what each adds and taken over inverse squares, is 115 cm⁻¹.", "The lowest optical vibration's kinetic energy is 99% Bi, and the highest one's 70% O, 17% Co and 13% Se.", "The structure's symmetry forbids piezoelectricity."]}, "run_times": {"this_property": ["r²SCAN+U DFPT Γ-point phonons, permittivity and Born charges with their ground state (18 atoms, 75 k-points, further k-points of its own for the field's response): 57 s on 16 vCPUs (AMD EPYC)."]}}